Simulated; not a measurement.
{"formula": "Sr3Mn2WO9", "space_group": "P-3m1", "property": "lattice thermal conductivity", "of": {"temperature_K": 300}, "method": {"name": "harmonic phonons by finite displacements in r²SCAN+U", "program": "Our DFT code for the forces and phonopy 4.13 for the interpolation, with our own scripts for the force constants and sums", "known_error": "In our tests of r²SCAN, 11 of 136 crystals with a measured structure had an imaginary mode, and in 7 crystals whose lowest mode was at 20i to 73i cm⁻¹, VASP's lay within 9 cm⁻¹ of it."}, "notes": ["The electrons are smeared by 0.15 eV, which weakens any anomaly that comes from the Fermi surface.", "r²SCAN can invent an imaginary mode in a magnetic metal: in our test it gave a stable ferromagnet (hcp Co) a large one, in two programs.", "The k-points can move a metal's low modes far: in our tests a denser mesh raised one by half in one metal, and made a large imaginary one real in another.", "The values leave out spin–orbit coupling.", "The remaining notes are on the crystal's structure and ground state.", "r²SCAN+U can choose the wrong magnetic order, or give one to a crystal that really has none."], "caution": "Some of these results are doubtful; see the notes after them.", "structure": {"cell": {"a": 5.564, "c": 6.859}, "sites": [["Sr", "1a", 0, 0, 0], ["Sr", "2d", "1/3", "2/3", 0.3132], ["Mn", "2d", "1/3", "2/3", 0.8415], ["W", "1b", 0, 0, 0.5], ["O", "3e", 0.5, 0, 0], ["O", "6i", 0.162, 0.838, 0.6608]], "relaxed_in": "r²SCAN+U (U = 1.7 eV on Mn and 3 eV on W)", "starting_structure": "a calculated one from the Alexandria database"}, "values": {"conductivity_W_per_m_K": null}, "ground_state": {"method": "r²SCAN+U", "program": "our DFT code", "energy_above_hull_meV_per_atom": 0, "magnetic_order": "ferromagnetic", "kind_of_order_is_decided_in_this_method": false}, "notes_on_the_results": {"notes": ["No conductivity was calculated, since the Boltzmann equation needs every phonon to be real.", "The imaginary modes weren't calculated again with more k-points, although too few can make one where the bands are steep.", "There are imaginary modes at 2 of the 4 wavevectors that were calculated. The lowest calculated mode is 97i cm⁻¹ at A. It has 100% of its kinetic energy on O. O moves furthest. So the crystal, as calculated, would distort at 0 K, unless zero-point motion prevents it. Heat can make such a structure stable, which harmonic phonons can't show.", "The remaining notes are on the crystal's structure and ground state.", "The Mn ions lie on a symmetry axis and, by a rough count from the net moment, may have their d level partly filled, and no run started from a Jahn–Teller distortion that alternates from ion to ion. So r²SCAN+U could have missed a gap that needs such a distortion, or an order of the orbitals or charges.", "The crystal comes out as a metal with its U, which suits insulators: a U favours moments, and an order of charges or orbitals that would open a gap can be missed."]}, "run_times": {"this_property": ["Our DFT code, r²SCAN+U single point, 57 runs (spin-polarised): from 15 s (15 atoms, 288 k-points) to 1.9 min (30 atoms, 144 k-points) on 16 vCPUs (AMD EPYC), summing to 74 min.", "phonopy, phonon spectrum and thermal properties from given force constants (15 atoms): 1 s on 4 vCPUs (AMD EPYC).", "phonopy, phonon density of states from given force constants (15 atoms): 1 s on 4 vCPUs (AMD EPYC).", "Together these used 20 vCPU-hours."]}}